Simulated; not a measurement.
{"formula": "BaZnF4", "space_group": "Cmc2_1", "property": "a first look at the mean thermal expansion and, from orthorhombic up, each axis's", "method": {"name": "quasi-harmonic phonons in a learned potential, starting from the crystal as relaxed in r²SCAN", "program": "the learned potential PET-MAD", "settings": {"potential": "PET-MAD"}, "run_in": "PET-MAD", "in_general": "The potential, not DFT, relaxes the crystal, whose phonons are calculated with it pulled and pushed. Grüneisen's relation gives the expansion, at the volume of 0 K. A potential's phonons can change erratically with strain. Which axis expands most is often wrong. The potential gives the forces and stresses. Our own scripts relax the crystal and take its compliance and force constants by finite differences, phonopy interpolates those, and the scripts sum over the modes."}, "caution": "Some of these results are doubtful; see the notes after them.", "structure": {"cell": {"a": 4.212, "b": 14.5, "c": 5.822}, "sites": [["Ba", "4a", 0, 0.1464, 0], ["Zn", "4a", 0, 0.4121, 0.0375], ["F", "4a", 0, 0.0779, 0.5483], ["F", "4a", 0, 0.3012, 0.2396], ["F", "4a", 0, 0.3311, 0.7672], ["F", "4a", 0, 0.4718, 0.3612]], "relaxed_in": "r²SCAN", "starting_structure": "a measured one from the Crystallography Open Database"}, "values": {"mean_linear_thermal_expansion_at_300_K_by_a_learned_potential_in_10⁻⁶/K": null, "mean_linear_thermal_expansion_from_300_to_1000_K_by_a_learned_potential_in_10⁻⁶/K": null, "mean_Grüneisen_parameter_at_300_K_by_a_learned_potential": null, "thermal_pressure_coefficient_at_300_K_by_a_learned_potential_in_MPa/K": null, "Reuss_bulk_modulus_at_300_K_by_a_learned_potential_in_GPa": null, "heat_capacity_at_constant_pressure_at_300_K_by_a_learned_potential_in_J/(K·mol_of_atoms)": null, "thermal_expansion_along_a_at_300_K_by_a_learned_potential_in_10⁻⁶/K": null, "thermal_expansion_along_b_at_300_K_by_a_learned_potential_in_10⁻⁶/K": null, "thermal_expansion_along_c_at_300_K_by_a_learned_potential_in_10⁻⁶/K": null}, "notes_on_the_results": {"notes": ["Thermal expansion, quasi-harmonic to first order, in the learned potential PET-MAD, which learned r²SCAN. The potential itself relaxed the crystal, to 14.76 Å³ per atom, and every value here is for that structure, which DFT didn't relax. The expansion isn't settled, since some modes change so steeply with strain that the approximation fails by 300 K, as it does near a soft mode or in a very anharmonic crystal. Taken at face value it gives a mean linear coefficient of 31.8 × 10⁻⁶/K. The numbers that follow may be far off, and aren't counted as results. The phonons are on a dense mesh, with the crystal pulled and pushed a little. The axes are those of its cell in Cmc2_1, with a = 4.23, b = 14.42 and c = 5.81 Å. The values along them are very unsure: the length of our pulls alone can part two equivalent directions by 10 × 10⁻⁶/K, as it did when hcp Zr was treated as orthorhombic. It leaves out electrons, spins, defects, melting and other changes of phase, and any anharmonicity beyond the modes' shift with strain.", "At 300 K the mean linear coefficient is 31.8 × 10⁻⁶/K: −15.5 along a, 49.5 along b and 61.3 along c. The mean coefficient is 23.9 at 100 K and 29.7 at 200 K. By 400 K its length along an axis has changed by over 1.7%, beyond which this first-order theory isn't trusted. At face value, and if the crystal stays solid, it gives an average of 33.2 from 300 to 1000 K, which isn't counted as a result. The modes and the stiffness are kept as at 0 K, so a real crystal's coefficient usually rises further when hot.", "At 300 K the coefficient is the mean Grüneisen parameter, 2.12, times the heat capacity, 2.50 J/(K cm³), over three times the bulk modulus, 55.8 GPa by Reuss's bound, all at the volume that zero-point motion gives at 0 K. The first two multiply to the thermal pressure coefficient, by which the pressure rises at fixed volume: 5.31 MPa/K.", "The lowest third of the modes, at 90 cm⁻¹ on average and with 42% of their kinetic energy on Ba, have a Grüneisen parameter of 3.79, and add 20.6 × 10⁻⁶/K to the mean coefficient. For the middle third (196 cm⁻¹, 74% on F) those are 1.05 and 5.4, and for the highest (349 cm⁻¹, 89% on F) 1.31 and 5.7.", "If the cell were held, the thermal pressure would grow by 3.88 along a, 5.19 along b and 5.67 along c, in MPa/K. The compliances that turn that into strain, at the volume of 0 K, are S₁₁ = 12.9, S₂₂ = 16.5, S₃₃ = 20.7, S₁₂ = −3.05, S₁₃ = −8.74 and S₂₃ = −4.28 per TPa.", "Zero-point motion changes the static crystal's volume by +1.04%, and warming to 300 K by a further +2.24%. That takes the bulk modulus from the static crystal's 57.4 GPa to 51.3. The heat capacity at 300 K is 22.5 J/(K·mol of atoms) at constant volume, and 23.8 at constant pressure."]}, "run_times": {"this_calculation": ["The learned potential PET-MAD, relaxation (12 atoms): 11 s on 4 vCPUs (Intel Xeon).", "The learned potential PET-MAD, relaxation, and quasi-harmonic phonons in supercells (12-atom unit cell): 2.1 min on 4 vCPUs (Intel Xeon).", "Together these used 9.3 vCPU-minutes."]}}